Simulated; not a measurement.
{"formula": "RbMgFe2Br8", "space_group": "P1", "property": "Bader charges", "method": {"name": "r²SCAN+U+rVV10 (U = 2.5 eV on Fe), with Bader's analysis of the density", "program": "our DFT code", "known_error": "In our tests on over 100 crystals, our DFT code's and VASP's mean charges of an element differed by 0.01 e in the median, and by about 0.3 e at most, in perchlorates, where our DFT code's match a calculation with all the electrons."}, "notes": ["Sites are numbered by element in the order of the structure's list, and are given only where an element's atoms differ by 0.05 e or more.", "A Bader charge is not an oxidation state: in a salt it's usually smaller, and in an alloy it also counts how the atoms share the space.", "Our own script averages the atoms' charges, and gives any maximum of the density on a bond between two like atoms of a non-metal or metalloid to those atoms.", "The remaining notes are on the crystal's structure and ground state.", "In our tests on five chlorides and bromides, the gap in r²SCAN with a U was up to 1.5 eV too narrow.", "r²SCAN+U+rVV10 can choose the wrong magnetic order, or give one to a crystal that really has none.", "With a U, an order of the d orbitals can distort a crystal far more than it really does."], "values": {"mean_charges_e": {"Rb": 0.88, "Mg": 1.71, "Fe": 1.31, "Br": -0.65}, "charges_of_unlike_sites_e": {"Fe1": 1.42, "Fe2": 1.2, "Br1": -0.73, "Br2": -0.74, "Br3": -0.61, "Br4": -0.51, "Br5": -0.68, "Br6": -0.73, "Br7": -0.61, "Br8": -0.61}, "mean_basin_volumes_Å3": {"Rb": 30.6, "Mg": 6.0, "Fe": 13.4, "Br": 37.2}}, "structure": {"cell": {"a": 6.631, "b": 6.66, "c": 9.419, "alpha": 90.17, "beta": 90.55, "gamma": 119.67}, "sites": [["Rb", "1a", 0, 0, 0], ["Mg", "1a", 0.0024, 0.0011, 0.5348], ["Fe", "1a", 0.3327, 0.6645, 0.2754], ["Fe", "1a", 0.6709, 0.337, 0.7627], ["Br", "1a", 0.0239, 0.3374, 0.6827], ["Br", "1a", 0.319, 0.9796, 0.6823], ["Br", "1a", 0.3244, 0.3183, 0.3469], ["Br", "1a", 0.329, 0.6614, 0.0288], ["Br", "1a", 0.6588, 0.3228, 0.0175], ["Br", "1a", 0.6686, 0.6869, 0.681], ["Br", "1a", 0.6795, 0.0039, 0.3466], ["Br", "1a", 0.9945, 0.6751, 0.3455]], "relaxed_in": "r²SCAN+U+rVV10 (U = 2.5 eV on Fe)", "starting_structure": "a calculated one from the Alexandria database"}, "ground_state": {"method": "r²SCAN+U+rVV10", "program": "our DFT code", "energy_above_hull_meV_per_atom": 63, "magnetic_order": "ferrimagnetic", "kind_of_order_is_decided_in_this_method": false}, "notes_on_the_results": {"notes": ["The remaining notes are on the crystal's structure and ground state.", "The crystal's relaxation began in space group P-3 with 12 atoms in the primitive cell, and didn't keep that symmetry.", "Against the structure on which the magnetic orders were first compared, the lowest one's relaxation shifts atoms by up to 0.17 Å."]}, "run_times": {"this_property": ["Our DFT code, r²SCAN+U+rVV10 single point with Bader charges (12 atoms, 120 k-points, spin-polarised): 2.3 min on 16 vCPUs (Intel Xeon)."]}}